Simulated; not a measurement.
{"formula": "KNb13O33", "space_group": "C2/m", "property": "band gap under pressure", "method": {"name": "r²SCAN, from cells of slightly less and more volume with the shape and atoms relaxed, at 0 K", "program": "dft", "known_error": "In our tests of r²SCAN on nine mostly stiff crystals without moments, the gap's dE/d ln V was on average 1.0 eV from the measured one and its dE/dP 7 meV per GPa, though a soft crystal's error per GPa can be many times that."}, "notes": ["The remaining notes are on the crystal's structure and ground state.", "The gap in r²SCAN is typically 20 to 30% too narrow, by our tests."], "caution": "Some of these results are doubtful; see the notes after them.", "values": {"gap_slope_with_pressure_meV_per_GPa": null, "gap_slope_with_log_volume_eV": null, "least_direct_gap_slope_with_log_volume_eV": null, "hydrostatic_bulk_modulus_GPa": 164}, "structure": {"cell": {"a": 22.685, "b": 3.823, "c": 15.42, "beta": 90.95}, "sites": [["K", "2a", 0, 0, 0], ["Nb", "2d", 0, 0.5, 0.5], ["Nb", "4i", 0.2078, 0, 0.1278], ["Nb", "4i", 0.276, 0, 0.3618], ["Nb", "4i", 0.3438, 0, 0.5929], ["Nb", "4i", 0.3613, 0, 0.0312], ["Nb", "4i", 0.4112, 0, 0.8208], ["Nb", "4i", 0.4307, 0, 0.2707], ["O", "2c", 0, 0, 0.5], ["O", "4i", 0.0699, 0, 0.7478], ["O", "4i", 0.1118, 0, 0.1668], ["O", "4i", 0.154, 0, 0.9977], ["O", "4i", 0.1804, 0, 0.4016], ["O", "4i", 0.2339, 0, 0.2368], ["O", "4i", 0.2483, 0, 0.6373], ["O", "4i", 0.2768, 0, 0.0689], ["O", "4i", 0.3047, 0, 0.4729], ["O", "4i", 0.3166, 0, 0.8863], ["O", "4i", 0.3477, 0, 0.3049], ["O", "4i", 0.3696, 0, 0.7108], ["O", "4i", 0.4013, 0, 0.1307], ["O", "4i", 0.4176, 0, 0.5472], ["O", "4i", 0.4259, 0, 0.9497], ["O", "4i", 0.4655, 0, 0.3794], ["O", "4i", 0.4869, 0, 0.7902]], "relaxed_in": "r²SCAN", "starting_structure": "a calculated one from the Materials Cloud three-dimensional crystals database, as copied in the data set Massive Atomic Diversity"}, "ground_state": {"method": "r²SCAN", "program": "dft", "energy_above_hull_meV_per_atom": 4, "band_gap_eV": 2.29, "magnetic_order": "none"}, "notes_on_the_results": {"notes": ["With 2% less and more volume (steps of 0.02 in ln V), and the shape and atoms relaxed, the pressure changes by +3.47 and −3.08 GPa, which is a bulk modulus of 164 GPa. Each 1% of volume changes a by 0.34%, b by 0.25% and c by 0.41%, and the angles too.", "The r²SCAN gap changes by −42 meV when squeezed and by +59 meV when stretched. Those make no single slope. The squeezed side alone gives a dE/d ln V of 2.09 eV and the stretched side 2.94, and neither counts as a result.", "The least direct gap changes by +35 meV when squeezed and by −11 meV when stretched. Those make no single slope. The squeezed side alone gives a dE/d ln V of −1.76 eV and the stretched side −0.57, and neither counts as a result.", "Its elastic constants didn't settle whether the structure is mechanically stable, and these results are for it with its symmetry kept."]}, "run_times": {"this_property": ["r²SCAN relaxation in a fixed cell, 9 runs (47 atoms, 80 k-points): from 61 s (5 steps) to 4.0 min (9 steps) on 16 vCPUs, summing to 22 min.", "r²SCAN single point with band energies, 3 runs (47 atoms, 20 k-points, bands at 30 k-points): 26 to 29 s each on 16 vCPUs (Intel Xeon), summing to 82 s.", "Together these used 6.1 vCPU-hours."]}}